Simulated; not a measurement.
{"formula": "CrB2", "space_group": "P6/mmm", "property": "relaxed structure and ground state", "method": {"name": "r²SCAN", "program": "dft", "in_general": "The crystal is relaxed with density functional theory in a plane-wave PAW code, using r²SCAN, a meta-GGA functional, with spin. DFT starts from a learned potential's guess (PET-MAD or PET-OMat) where that lies near the starting structure, and from the starting structure too where the guess goes far. A few collinear magnetic orders are tried wherever a moment survives, and the relaxation keeps the starting symmetry unless such an order lowers it. All this is at 0 K, for perfectly ordered crystals, without zero-point energy, spin–orbit coupling, a Hubbard U or long-range dispersion forces.", "caveats": ["In our tests r²SCAN made most magnetic metals' net moments too large, a few by over half. A weak moment can be several times too large, and even a large one may not be real.", "r²SCAN puts the magnetic metals Cr, Fe and Co too low in energy beside many of their compounds, so one that has been made can seem unstable, most of all where that element is among its competing phases. In our tests, the formation energies of CoSb, Co₂P, Zr₂Co, HfCo₂, FeGe, FeSi and Cr₃Si lay about 0.1 to 0.2 eV per atom above measured ones, but those of Pt's alloys with Cr or Fe (CrPt₃, FePt, FePt₃ and Fe₃Pt) lay about as far below."]}, "notes": ["r²SCAN puts the magnetic metals Cr, Fe and Co too low in energy beside many of their compounds, so one that has been made can seem unstable, most of all where that element is among its competing phases. In our tests, the formation energies of CoSb, Co₂P, Zr₂Co, HfCo₂, FeGe, FeSi and Cr₃Si lay about 0.1 to 0.2 eV per atom above measured ones, but those of Pt's alloys with Cr or Fe (CrPt₃, FePt, FePt₃ and Fe₃Pt) lay about as far below.", "In our tests r²SCAN made most magnetic metals' net moments too large, a few by over half. A weak moment can be several times too large, and even a large one may not be real."], "caution": "Some of these results are doubtful; see the notes after them.", "structure": {"cell": {"a": 2.964, "c": 3.082}, "sites": [["Cr", "1a", 0, 0, 0], ["B", "2d", "1/3", "2/3", 0.5]], "relaxed_in": "r²SCAN", "starting_structure": "a measured one from the Crystallography Open Database", "before_relaxation": {"space_group": "P6/mmm", "cell": {"a": 2.97, "c": 3.07}, "sites": [["Cr", "1a", 0, 0, 0], ["B", "2d", "1/3", "2/3", 0.5]]}}, "values": {"volume_Å3_per_atom": 7.82, "density_g_per_cm3": 5.21, "formation_energy_eV_per_atom": -0.351, "cohesive_energy_eV_per_atom": 5.64, "band_gap_eV": 0.0, "magnetic_order": "antiferromagnetic", "net_spin_moment_μB_per_formula_unit": 0.0, "largest_atomic_spin_moment_μB": 1.91}, "measured": ["Measured at an unlisted temperature: a = 2.970 Å and c = 3.070 Å (Post et al., Acta Metallurgica, 1954; COD 1510641). The relaxed volume is the same."], "notes_on_the_results": {"notes": ["Relaxed CrB₂: space group P6/mmm, 3 atoms in the primitive cell, 7.82 Å³ per atom, 5.21 g/cm³", "Neighbours: Cr has 12 B at 2.30 Å and 6 Cr at 2.96 Å. B has 3 B at 1.71 Å and 6 Cr at 2.30 Å.", "Formation energy: −0.351 eV per atom, from antiferromagnetic bcc Cr (space group Im-3m) and α-rhombohedral B (space group R-3m).", "Cohesive energy: 5.64 eV per atom, from free atoms. The elements' own are Cr 3.49, B 6.19.", "Magnetism: antiferromagnetic, with no net moment. Spins are opposed in 2/3 of the Cr–Cr pairs at 2.96 Å and in none at 3.08 Å. The spins form alternating (100) layers, 2.6 Å apart. The moments within atomic spheres, whose radii are about 0.4 of each atom's shortest bond and so grow with it, are Cr ±1.91 μB.", "This is the lowest state found from 13 collinear starts. On the structure relaxed from parallel spins, rougher runs with fewer k-points give the states these energies in meV per Cr, by the share of Cr–Cr pairs that are opposed: this order (2/3 at 2.98 Å, none at 3.06 Å and 2/3 at 5.16 Å), −18.5; 2/3 at 2.98 Å, none at 3.06 Å and 1/3 at 5.16 Å, −12.7; parallel, 0; none at 2.98 Å, all at 3.06 Å and none at 5.16 Å, +6.9. With each relaxed and with the full k-points, this state lies 28 meV per Cr below parallel spins. The list leaves out further states, from +21 up.", "By our own fit to the orders' energies, the couplings compete. So a non-collinear order, which this search leaves out, may be lower.", "This order strains the crystal by up to 0.5%, which is averaged out in the structure above.", "Band gap (r²SCAN): none, so it is a metal. The density of states at the Fermi level, averaged over about 0.1 eV, is 0.37 per eV per atom."], "on_the_method": {"caveats": ["By our own fit to the orders' energies, the couplings compete. So a non-collinear order, which this search leaves out, may be lower."]}}, "run_times": {"this_calculation": ["r²SCAN single point, 19 runs: from 2 s (3 atoms, 8×8×8 k-mesh, spin-polarised) to 44 s (6 atoms, 1,848 k-points, spin-polarised) on 4 vCPUs (Intel Xeon), summing to 3.5 min.", "r²SCAN relaxation, 2 runs (spin-polarised): 26 s (3 atoms, 1,911 k-points, 8 steps) and 82 s (6 atoms, 882 k-points, 5 steps) on 4 vCPUs (Intel Xeon).", "r²SCAN relaxation, 3 runs (spin-polarised): from 18 s (6 atoms, 800 k-points, 5 steps) to 27 s (3 atoms, 22×22×22 k-mesh, 5 steps) on 16 vCPUs, summing to 67 s.", "r²SCAN single point with band energies (6 atoms, 1,848 k-points, bands at 670 k-points, spin-polarised): 17 s on 16 vCPUs (AMD EPYC).", "Together these used 44 vCPU-minutes."]}}